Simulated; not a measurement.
{"material": "CuAu(101) on NiSi(011) (MnP structure)", "family": "metal films on silicides and a germanide", "design": {"metal": "CuAu(101)", "substrate": "NiSi(011)"}, "interface": "CuAu(101) on NiSi(011) (MnP structure)", "metal_structure": "L1₀", "model": "A clean film on a clean face, at 0 K. It is strained to a common cell with at least six of its atoms to a layer, and never to a smaller one or a multiple of that, even where the two lattices match, so it usually meets the face at many different sites. The work of adhesion is the work to part them, or twice the metal's surface energy if that is less. The contact angle follows from it by the Young–Dupré equation.", "method": "r²SCAN+rVV10 with PAW at 450 eV, in the DFT code. The learned potential PET-MAD searched for the face's reconstruction and the film's placing, and DFT relaxed the lowest that it found, with the ceramic's lower half held and the film's outer layers rigid. There is no dipole correction. Each material's crystal and surface energy, and an insulator's band edges, were calculated once beforehand, and aren't among this design's timed runs.", "check_against_measurements": {"summary": "No measurement of wetting was found for these crystals, so the values are unchecked. On insulating oxides and halides, the same method's changes were 0.73 J/m² off, against 0.84 for predicting none.", "properties": {}}, "warnings": ["The film is perfectly ordered, and none of its elements is let gather at a face. Its contact angle is only formal."], "caution": "Some of these results are doubtful; see the notes after them.", "work_of_adhesion_J_per_m2": 2.6, "work_to_part_J_per_m2": 2.6, "work_to_part_before_sides_relax_J_per_m2": 3.01, "work_to_part_by_PET_MAD_J_per_m2": 2.12, "given_back_as_sides_relax_J_per_m2": {"film": 0.38, "ceramic": 0.03}, "contact_angle_degrees": 32, "metal_surface_energy_J_per_m2": 1.41, "ceramic_surface_energy_mean_of_both_faces_J_per_m2": 1.97, "first_layer_above_highest_ceramic_atom_angstrom": 1.69, "first_layer_to_nearest_ceramic_atom": {"Au–Si": {"least_angstrom": 2.36, "mean_angstrom": 2.55, "film_atoms": 8, "film_atoms_near_the_least": 7, "near_means_within_angstrom": 0.35}, "Au–Ni": {"least_angstrom": 2.8, "mean_angstrom": 3.08, "film_atoms": 8, "film_atoms_near_the_least": 5, "near_means_within_angstrom": 0.35}, "Cu–Si": {"least_angstrom": 2.29, "mean_angstrom": 2.39, "film_atoms": 8, "film_atoms_near_the_least": 8, "near_means_within_angstrom": 0.35}, "Cu–Ni": {"least_angstrom": 2.59, "mean_angstrom": 2.71, "film_atoms": 8, "film_atoms_near_the_least": 7, "near_means_within_angstrom": 0.35}}, "in_the_top_angstrom_of_a_cell_of_the_bare_face": "2 Si and 4 Ni", "area_angstrom2": 99.2, "film_principal_strains": [0.0246, -0.0625], "angle_as_laid_between_film_shortest_in_plane_bond_and_face_shortest_repeat_degrees": 0.0, "k_mesh": [5, 2, 1], "crystals": ["NiSi is indexed in Pnma, with a = 5.106 Å, b = 3.337 Å, c = 5.549 Å, as DFT relaxed it. It started from the Crystallography Open Database's entry 2300558, which PET-MAD relaxed first.", "CuAu is indexed in P4/mmm, with a = 2.845 Å, c = 3.533 Å, as DFT relaxed it. It started from the Crystallography Open Database's entry 9004223, which PET-MAD relaxed first."], "structure_relaxed_by_PET_MAD": {"cell_angstrom": [[5.106, 0.0, 0.0], [0.0, 19.424, 0.0], [0.0, 0.0, 27.097]], "elements": ["Si", "Si", "Si", "Si", "Si", "Si", "Ni", "Ni", "Ni", "Ni", "Ni", "Ni", "Ni", "Ni", "Ni", "Ni", "Ni", "Ni", "Si", "Si", "Si", "Si", "Si", "Si", "Si", "Si", "Si", "Si", "Si", "Si", "Ni", "Ni", "Ni", "Ni", "Ni", "Ni", "Ni", "Ni", "Ni", "Ni", "Ni", "Ni", "Si", "Si", "Si", "Si", "Si", "Si", "Si", "Si", "Si", "Si", "Si", "Si", "Ni", "Ni", "Ni", "Ni", "Ni", "Ni", "Ni", "Ni", "Ni", "Ni", "Ni", "Ni", "Si", "Si", "Si", "Si", "Si", "Si", "Cu", "Cu", "Cu", "Cu", "Cu", "Cu", "Cu", "Cu", "Au", "Au", "Au", "Au", "Au", "Au", "Au", "Au", "Cu", "Cu", "Cu", "Cu", "Cu", "Cu", "Cu", "Cu", "Au", "Au", "Au", "Au", "Au", "Au", "Au", "Au", "Cu", "Cu", "Cu", "Cu", "Cu", "Cu", "Cu", "Cu", "Au", "Au", "Au", "Au", "Au", "Au", "Au", "Au", "Cu", "Cu", "Cu", "Cu", "Cu", "Cu", "Cu", "Cu", "Au", "Au", "Au", "Au", "Au", "Au", "Au", "Au"], "positions_angstrom": [[3.425, 2.811, 5.5], [3.425, 9.286, 5.5], [3.425, 15.76, 5.5], [4.239, 6.049, 5.501], [4.239, 12.524, 5.501], [4.239, 18.999, 5.501], [0.003, 1.52, 6.281], [0.003, 7.994, 6.281], [0.003, 14.469, 6.281], [2.553, 4.756, 6.278], [2.553, 11.231, 6.278], [2.553, 17.706, 6.278], [5.042, 4.122, 6.485], [5.042, 10.596, 6.485], [5.042, 17.071, 6.485], [2.62, 0.884, 6.486], [2.62, 7.359, 6.486], [2.62, 13.834, 6.486], [0.93, 6.051, 7.211], [0.93, 12.526, 7.211], [0.93, 19.001, 7.211], [1.627, 2.815, 7.211], [1.627, 9.289, 7.211], [1.627, 15.764, 7.211], [3.5, 4.282, 8.248], [3.5, 10.757, 8.248], [3.5, 17.232, 8.248], [4.16, 1.044, 8.248], [4.16, 7.519, 8.248], [4.16, 13.994, 8.248], [0.041, 2.973, 8.989], [0.041, 9.448, 8.989], [0.041, 15.923, 8.989], [2.513, 6.211, 8.989], [2.513, 12.686, 8.989], [2.513, 19.161, 8.989], [5.073, 5.651, 9.352], [5.081, 12.13, 9.324], [5.074, 18.599, 9.317], [2.579, 2.418, 9.328], [2.588, 8.892, 9.312], [2.589, 15.366, 9.334], [0.924, 1.099, 10.105], [0.947, 7.577, 10.097], [0.952, 14.041, 10.134], [1.592, 4.319, 10.159], [1.623, 10.812, 10.103], [1.603, 17.282, 10.112], [4.162, 2.691, 11.104], [4.181, 9.148, 11.081], [4.192, 15.599, 11.106], [3.471, 5.868, 11.112], [3.497, 12.39, 11.091], [3.487, 18.851, 11.076], [0.039, 4.6, 11.963], [0.083, 11.08, 11.842], [0.055, 17.548, 11.882], [2.47, 1.375, 11.841], [2.51, 7.836, 11.828], [2.511, 14.314, 11.89], [2.55, 3.964, 12.191], [2.611, 10.469, 12.119], [2.599, 16.938, 12.102], [5.038, 0.739, 12.122], [5.071, 7.219, 12.099], [5.107, 13.676, 12.158], [0.817, 2.673, 12.926], [0.914, 9.171, 12.805], [0.9, 15.647, 12.873], [1.68, 5.959, 12.876], [1.728, 12.41, 12.929], [1.678, 18.908, 12.816], [5.27, 6.535, 14.626], [6.567, 23.648, 14.647], [3.811, 8.948, 13.796], [7.679, 11.145, 14.708], [4.943, 16.236, 14.828], [6.059, 13.94, 14.67], [3.795, 18.584, 13.861], [7.479, 21.107, 14.442], [6.272, 8.93, 15.146], [7.884, 6.688, 14.918], [5.073, 11.392, 14.666], [3.518, 13.705, 14.531], [6.193, 18.626, 15.108], [7.565, 16.278, 14.813], [4.852, 20.965, 14.883], [3.993, 23.574, 14.621], [6.924, 7.611, 17.256], [8.128, 24.609, 17.097], [5.534, 10.221, 17.22], [4.252, 12.525, 16.998], [6.843, 17.323, 17.228], [8.058, 14.921, 17.047], [5.57, 19.874, 17.265], [4.268, 22.281, 17.118], [4.353, 7.676, 17.028], [5.561, 24.636, 17.011], [8.1, 10.064, 17.066], [6.816, 12.524, 16.966], [4.254, 17.393, 17.046], [5.482, 14.908, 17.097], [8.127, 19.822, 16.915], [6.824, 22.213, 16.935], [4.457, 6.211, 19.381], [5.734, 23.207, 19.381], [8.287, 8.639, 19.381], [7.01, 11.067, 19.381], [4.457, 15.923, 19.381], [5.734, 13.495, 19.381], [8.287, 18.351, 19.381], [7.01, 20.779, 19.381], [5.733, 8.639, 19.381], [7.01, 6.211, 19.381], [4.457, 11.067, 19.381], [8.287, 13.495, 19.381], [5.733, 18.351, 19.381], [7.01, 15.923, 19.381], [4.457, 20.779, 19.381], [8.287, 23.207, 19.381], [5.964, 7.166, 21.597], [7.24, 24.163, 21.597], [4.687, 9.594, 21.597], [8.517, 12.022, 21.597], [5.964, 16.878, 21.597], [7.24, 14.45, 21.597], [4.687, 19.306, 21.597], [8.517, 21.735, 21.597], [8.517, 7.166, 21.597], [4.687, 24.163, 21.597], [7.24, 9.594, 21.597], [5.964, 12.022, 21.597], [8.517, 16.878, 21.597], [4.687, 14.45, 21.597], [7.24, 19.307, 21.597], [5.964, 21.735, 21.597]]}, "structure_relaxed_by_DFT": {"cell_angstrom": [[5.106, 0.0, 0.0], [0.0, 19.424, 0.0], [0.0, 0.0, 27.097]], "elements": ["Si", "Si", "Si", "Si", "Si", "Si", "Ni", "Ni", "Ni", "Ni", "Ni", "Ni", "Ni", "Ni", "Ni", "Ni", "Ni", "Ni", "Si", "Si", "Si", "Si", "Si", "Si", "Si", "Si", "Si", "Si", "Si", "Si", "Ni", "Ni", "Ni", "Ni", "Ni", "Ni", "Ni", "Ni", "Ni", "Ni", "Ni", "Ni", "Si", "Si", "Si", "Si", "Si", "Si", "Si", "Si", "Si", "Si", "Si", "Si", "Ni", "Ni", "Ni", "Ni", "Ni", "Ni", "Ni", "Ni", "Ni", "Ni", "Ni", "Ni", "Si", "Si", "Si", "Si", "Si", "Si", "Cu", "Cu", "Cu", "Cu", "Cu", "Cu", "Cu", "Cu", "Au", "Au", "Au", "Au", "Au", "Au", "Au", "Au", "Cu", "Cu", "Cu", "Cu", "Cu", "Cu", "Cu", "Cu", "Au", "Au", "Au", "Au", "Au", "Au", "Au", "Au", "Cu", "Cu", "Cu", "Cu", "Cu", "Cu", "Cu", "Cu", "Au", "Au", "Au", "Au", "Au", "Au", "Au", "Au", "Cu", "Cu", "Cu", "Cu", "Cu", "Cu", "Cu", "Cu", "Au", "Au", "Au", "Au", "Au", "Au", "Au", "Au"], "positions_angstrom": [[3.425, 2.811, 5.5], [3.425, 9.286, 5.5], [3.425, 15.76, 5.5], [4.239, 6.049, 5.501], [4.239, 12.524, 5.501], [4.239, 18.999, 5.501], [0.003, 1.52, 6.281], [0.003, 7.994, 6.281], [0.003, 14.469, 6.281], [2.553, 4.756, 6.278], [2.553, 11.231, 6.278], [2.553, 17.706, 6.278], [5.042, 4.122, 6.485], [5.042, 10.596, 6.485], [5.042, 17.071, 6.485], [2.62, 0.884, 6.486], [2.62, 7.359, 6.486], [2.62, 13.834, 6.486], [0.93, 6.051, 7.211], [0.93, 12.526, 7.211], [0.93, 19.001, 7.211], [1.627, 2.815, 7.211], [1.627, 9.289, 7.211], [1.627, 15.764, 7.211], [3.5, 4.282, 8.248], [3.5, 10.757, 8.248], [3.5, 17.232, 8.248], [4.16, 1.044, 8.248], [4.16, 7.519, 8.248], [4.16, 13.994, 8.248], [0.041, 2.973, 8.989], [0.041, 9.448, 8.989], [0.041, 15.923, 8.989], [2.513, 6.211, 8.989], [2.513, 12.686, 8.989], [2.513, 19.161, 8.989], [5.07, 5.639, 9.331], [5.078, 12.12, 9.315], [5.07, 18.588, 9.302], [2.58, 2.411, 9.323], [2.593, 8.881, 9.3], [2.592, 15.358, 9.32], [0.925, 1.088, 10.101], [0.945, 7.572, 10.082], [0.955, 14.038, 10.109], [1.586, 4.318, 10.14], [1.616, 10.8, 10.098], [1.602, 17.279, 10.11], [4.17, 2.673, 11.106], [4.19, 9.138, 11.082], [4.199, 15.587, 11.1], [3.469, 5.856, 11.101], [3.492, 12.36, 11.088], [3.49, 18.842, 11.082], [0.039, 4.595, 11.946], [0.083, 11.066, 11.857], [0.052, 17.531, 11.881], [2.469, 1.367, 11.834], [2.517, 7.82, 11.807], [2.515, 14.294, 11.853], [2.553, 3.951, 12.152], [2.616, 10.451, 12.098], [2.61, 16.918, 12.09], [5.035, 0.73, 12.112], [5.065, 7.202, 12.067], [5.102, 13.654, 12.112], [0.81, 2.676, 12.912], [0.923, 9.148, 12.783], [0.907, 15.621, 12.843], [1.686, 5.952, 12.851], [1.728, 12.402, 12.918], [1.686, 18.896, 12.786], [5.244, 6.513, 14.563], [6.577, 23.649, 14.625], [3.8, 8.913, 13.809], [7.674, 11.07, 14.658], [4.89, 16.218, 14.744], [5.993, 13.922, 14.635], [3.797, 18.534, 13.918], [7.467, 21.132, 14.434], [6.25, 8.898, 15.115], [7.867, 6.64, 14.918], [5.073, 11.388, 14.652], [3.458, 13.662, 14.455], [6.237, 18.606, 15.071], [7.518, 16.225, 14.802], [4.846, 20.926, 14.844], [4.003, 23.541, 14.542], [6.966, 7.642, 17.214], [8.167, 24.612, 17.063], [5.546, 10.259, 17.142], [4.277, 12.571, 16.953], [6.908, 17.358, 17.191], [8.123, 14.932, 17.008], [5.607, 19.885, 17.202], [4.301, 22.299, 17.044], [4.384, 7.69, 16.951], [5.593, 24.659, 16.941], [8.11, 10.078, 17.01], [6.841, 12.541, 16.872], [4.31, 17.413, 16.957], [5.542, 14.949, 17.029], [8.16, 19.839, 16.84], [6.85, 22.229, 16.891], [4.442, 6.203, 19.292], [5.718, 23.199, 19.292], [8.272, 8.631, 19.292], [6.995, 11.059, 19.292], [4.442, 15.915, 19.292], [5.718, 13.487, 19.292], [8.272, 18.343, 19.292], [6.995, 20.771, 19.292], [5.718, 8.631, 19.293], [6.995, 6.203, 19.293], [4.442, 11.059, 19.293], [8.272, 13.487, 19.293], [5.718, 18.343, 19.293], [6.995, 15.915, 19.293], [4.442, 20.771, 19.293], [8.272, 23.199, 19.293], [5.948, 7.158, 21.508], [7.225, 24.154, 21.508], [4.672, 9.586, 21.508], [8.502, 12.014, 21.508], [5.948, 16.87, 21.508], [7.225, 14.442, 21.508], [4.672, 19.298, 21.508], [8.502, 21.726, 21.508], [8.502, 7.158, 21.509], [4.672, 24.154, 21.509], [7.225, 9.586, 21.509], [5.948, 12.014, 21.509], [8.502, 16.87, 21.509], [4.672, 14.442, 21.509], [7.225, 19.298, 21.509], [5.948, 21.726, 21.509]]}, "notes_on_the_results": {"warnings": ["The first layer has been pulled out of shape. For 1 of its 8 Cu, the nearest atom of the film's other layers is 3.42 Å away, against 2.63 Å as it was laid. Parting the film just behind that layer wasn't calculated."]}, "run_times": ["search of a film's placings with PET-MAD (136 atoms): 139 s on 16 vCPUs (AMD EPYC).", "r²SCAN+rVV10 relaxation of a slab, 5 runs (64 to 136 atoms): 183 to 988 s each on 16 vCPUs (AMD EPYC, Intel Xeon)."]}